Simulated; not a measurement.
{"material": "amorphous Si₆₇C₃₃ at 2.376 g/cm³", "nominal_atomic_percent": {"C": 33.0, "Si": 67.0}, "how_its_cells_were_made": "Learned potentials (NEPs) cooled 6 melts of about 100 atoms (starting temperature 3100 to 3600 K) at 28 to 120 K/ps, at the stated density. Of several coolings of each, the amorphous one of lowest energy was annealed by the learned potential PET-MAD. The amorphous ones were 6 from the NEP fitted to PBEsol. VASP, in r²SCAN+rVV10 without spin, then relaxed each glass's atoms at 0 K. Springs hindered gas molecules from forming while it was hot. The density is an input. So fast a quench leaves far more dangling bonds than a real film has, and the composition may really crystallise or unmix.", "cell": "Number 1 of 6. One cell's values scatter about the glass's.", "atoms_in_the_cell": {"C": 33, "Si": 67}, "structure": {"method": "A learned potential's quench, last relaxed in r²SCAN+rVV10 by our DFT code.", "cubic_cell_side_angstrom": 11.677, "positions_angstrom": {"C": [[2.67, 4.15, 10.97], [3.21, 2.93, 7.79], [8.03, 9.61, 8.18], [0.43, 10.22, 1.52], [7.43, 0.11, 5.7], [7.73, 1.52, 3.13], [7.89, 7.21, 1.34], [10.2, 8.25, 2.96], [9.24, 9.35, 5.63], [9.1, 9.86, 0.57], [2.7, 0.58, 3.41], [10.05, 7.19, 7.46], [2.97, 9.54, 1.77], [10.18, 5.29, 0.98], [4.23, 5.87, 8.9], [1.3, 7.35, 2.81], [10.6, 0.47, 5.96], [0.63, 9.73, 4.77], [6.14, 7.76, 10.52], [6.27, 3.75, 8.26], [9.18, 0.85, 8.31], [4.71, 11.1, 7.49], [0.47, 1.65, 9.01], [6.24, 4.93, 11.3], [6.08, 9.03, 5.73], [9.03, 6.71, 10.23], [6.97, 6.81, 7.65], [7.67, 6.92, 4.3], [11.22, 10.14, 7.95], [9.98, 11.29, 3.44], [5.48, 1.52, 10.53], [1.29, 8.24, 9.54], [7.46, 9.79, 3.22]], "Si": [[5.69, 9.61, 3.91], [0.64, 10.86, 11.38], [11.4, 6.58, 6.39], [0.12, 7.95, 4.07], [10.95, 0.36, 7.86], [10.58, 10.52, 5.03], [5.73, 3.48, 10.1], [8.67, 8.45, 4.08], [2.77, 6.3, 2.62], [6.11, 1.85, 2.37], [1.12, 9.75, 6.68], [9.65, 1.94, 11.55], [9.82, 8.35, 11.11], [2.68, 2.49, 2.64], [1.44, 7.66, 7.71], [8.5, 11.47, 11.41], [9.07, 2.73, 3.56], [4.36, 8.33, 2.3], [2.88, 5.77, 0.19], [5.66, 8.99, 0.25], [2.34, 1.45, 8.7], [3.23, 4.47, 4.25], [2.06, 3.34, 6.1], [6.63, 8.35, 8.72], [5.76, 0.56, 8.8], [8.0, 11.29, 9.06], [2.83, 11.05, 7.83], [0.27, 1.43, 10.93], [7.6, 9.14, 1.45], [6.68, 4.21, 1.42], [1.02, 7.15, 11.06], [9.8, 7.02, 1.53], [3.64, 1.03, 10.84], [2.38, 9.8, 9.91], [7.61, 10.02, 6.31], [9.24, 2.47, 9.27], [8.87, 1.12, 6.46], [9.19, 3.81, 1.41], [9.19, 3.42, 5.92], [4.59, 0.29, 3.79], [1.77, 10.62, 2.9], [10.82, 1.19, 4.18], [5.15, 2.44, 7.45], [1.46, 1.69, 4.4], [11.45, 9.41, 9.7], [5.52, 0.59, 5.98], [6.33, 0.64, 0.29], [4.88, 6.32, 10.62], [10.65, 5.69, 10.91], [11.31, 3.46, 8.92], [8.1, 11.52, 3.77], [2.23, 2.6, 0.24], [8.15, 4.02, 8.02], [6.57, 7.17, 5.73], [7.47, 6.54, 11.26], [11.49, 4.19, 6.64], [8.71, 6.31, 8.36], [3.64, 7.09, 7.47], [5.66, 5.43, 7.75], [4.66, 5.83, 5.67], [5.02, 9.21, 7.3], [3.69, 10.36, 0.13], [1.36, 8.53, 1.38], [10.34, 10.01, 2.08], [3.47, 4.18, 9.28], [9.71, 8.99, 7.41], [7.17, 6.23, 2.74]]}}, "density": {"method": "It's an input.", "g_per_cm3": 2.38}, "pressure": {"method": "The static pressure at that density, in r²SCAN+rVV10 by our DFT code.", "known_error": "It was within 1.5 GPa of VASP's in 19 films. It depends on the quench, and isn't a prediction of a deposited film's stress.", "gpa": -7.6}, "thermal_conductivity": {"method": "Calculated by the harmonic theory of Allen and Feldman, in r²SCAN+rVV10 without spin, by our plane-wave PAW DFT code. That relaxed the cell's atoms again at its volume, to 0.003 eV/Å, and found its force constants by perturbation theory, at 500 eV and the k-point (¼, ¼, ¼). They were interpolated to 4×4×4 wavevectors. The long-ranged forces of the Born charges are left out in this cell, where the filled and empty levels at that k-point, which may be a defect's, lie within 0.5 eV, and the levels there are smeared by 0.05 eV. A mode's diffusivity sums its couplings to the others by the heat flux, and we gave that sum's delta function a Gaussian's standard deviation of 1.3 meV, which is four spacings of the lower half of the modes. The modes have Bose–Einstein statistics, and the structure is frozen at every temperature. Anharmonicity, the long free paths of sound waves, any electrons' heat and a film's interfaces are left out.", "known_error": "It failed its check, and can read far too low. For 17 films of silicon nitride, silicon and carbon at room temperature, it gave a median 0.7 of the measured value, and 0.4 to 1.0 for eight in ten. It told them apart no better than one constant does. Hydrogenated silicon came out at a third of the measured value, and a bulk diamond-like carbon at under a tenth. Three carbon films read 0.8 to 1.5 at room temperature, and 0.4 to 0.9 at 100 K.", "cautions": ["Some of these results are doubtful; see the notes after them."], "at_300_k_w_per_m_k": 0.846, "along_x_y_and_z_at_300_k_w_per_m_k": [0.804, 0.835, 0.9], "by_temperature_w_per_m_k": {"100 K": 0.435, "150 K": 0.62, "200 K": 0.733, "250 K": 0.802, "300 K": 0.846, "400 K": 0.897, "500 K": 0.923, "600 K": 0.938}, "notes_on_the_results": {"cautions": ["In this cell, halving or doubling the Gaussian changes the value at 100 K by 18%."]}}, "run_times": ["r²SCAN+rVV10 relaxation, perturbation theory and Allen–Feldman sums in our DFT code (100 atoms): 473 s on 16 vCPUs (AMD EPYC)."]}